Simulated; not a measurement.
{"formula": "NpO2Cl2", "space_group": "Pnma", "property": "band gap", "method": {"name": "HSE06, without phonons or spin–orbit coupling", "program": "dft", "known_error": "We have no test on such magnets, and in our tests on four magnetic dioxides of actinides HSE06 missed the measured gap by 0.3 eV on average."}, "notes": ["Spin–orbit coupling, which is left out, splits a partly filled f shell, and may change this gap markedly.", "The remaining notes are on the crystal's structure and ground state.", "A partly filled 5f shell has several states in r²SCAN, and a calculation can end in one that is up to 0.1 eV per atom above the lowest, with another gap and another ranking of the magnetic orders.", "The ground state's moments on neptunium are the spins alone, without the orbital moments that spin–orbit coupling brings. The real moments on neptunium, and their order, may be quite different, or they may vanish.", "r²SCAN puts the filled 5f levels of neptunium too high and the empty ones too low, so the real gap may be much wider than r²SCAN's, as it was by 1.5 to 2 eV in our tests of three dioxides.", "r²SCAN can choose the wrong magnetic order, or give one to a crystal that really has none."], "structure": {"cell": {"a": 5.796, "b": 8.385, "c": 8.814}, "sites": [["Np", "4c", 0.0758, 0.25, 0.0739], ["O", "4c", 0.308, 0.25, 0.9516], ["O", "4c", 0.3417, 0.25, 0.2923], ["Cl", "8d", 0.1745, 0.5588, 0.1276]], "relaxed_in": "r²SCAN", "starting_structure": "a guess, made by putting other elements into another crystal's structure, and relaxing or resizing it with learned potentials"}, "values": {"band_gap_eV": 2.7, "gap_type": "direct", "valence_top_at": "Γ", "conduction_bottom_at": "Γ", "least_direct_gap_eV": 2.7, "band_gap_with_spin_orbit_eV": null, "sizes_of_the_largest_moments_within_atomic_spheres_μB": {"Np": 0.79}}, "ground_state": {"method": "r²SCAN", "program": "dft", "energy_above_hull_meV_per_atom": 0, "band_gap_eV": 1.04, "band_gap_with_spin_orbit_eV": 0.69, "magnetic_order": "antiferromagnetic"}, "notes_on_the_results": {"notes": ["HSE06 with spin–orbit coupling isn't set up here for magnets. The change that the coupling makes in r²SCAN would leave a gap of 2.35 eV, but what it does to this partly filled shell there needn't hold in HSE06."]}, "run_times": {"this_property": ["HSE06 single point with band energies, 2 runs (20 atoms, 16 k-points, bands at 3 k-points, spin-polarised): 4.1 to 5.0 min each on 16 vCPUs (Intel Xeon).", "PBEsol+U single point, 2 runs (20 atoms, 8 k-points, spin-polarised): 27 to 41 s each on 4 vCPUs (Intel Xeon).", "PBEsol+U search for the lowest filling of the orbitals (20 atoms, 8 k-points, spin-polarised, light settings): 6.4 min on 4 vCPUs (Intel Xeon).", "Together these used 2.9 vCPU-hours."]}}